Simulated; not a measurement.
{"formula": "Cs3LiF4", "space_group": "C2/m", "property": "effective masses", "method": {"name": "r²SCAN without spin–orbit coupling or phonons, as the bare bands' conductivity masses, averaged over each edge's carriers at 300 K", "program": "The DFT code and BoltzTraP2 26.3.1", "known_error": "We have no test on bands as narrow as its holes', whose masses depend strongly on the functional, and whose real carriers often hop as small polarons, while in our tests the electrons' masses of 12 semiconductors were 8% off HSE06's."}, "notes": ["A carrier's mass is the harmonic mean over directions.", "The distance to the next band is the least at one k-point, among the states within 0.1 eV of the edge.", "Coordinates of k are in the reciprocal axes of the conventional cell.", "The remaining notes are on the crystal's structure and ground state.", "The gap of a halide in r²SCAN is typically 25 to 35% too narrow, by our tests."], "structure": {"cell": {"a": 13.677, "b": 6.038, "c": 8.869, "beta": 104.09}, "sites": [["Cs", "4i", 0.0721, 0, 0.7335], ["Cs", "4i", 0.1906, 0, 0.1485], ["Cs", "4i", 0.3672, 0, 0.5979], ["Li", "4i", 0.4198, 0, 0.0415], ["F", "4g", 0, 0.2681, 0], ["F", "4i", 0.1442, 0, 0.4526], ["F", "4i", 0.2956, 0, 0.8946], ["F", "4i", 0.4122, 0, 0.2528]], "relaxed_in": "r²SCAN", "starting_structure": "a calculated one from the Materials Project"}, "values": {"electron_mass_mₑ": 0.49, "electron_masses_by_direction_mₑ": {"at 4° from a": 0.5, "across that direction": 0.48}, "electron_density_of_states_mass_mₑ": 0.48, "effective_density_of_conduction_states_at_300_K_per_cm3": 8.3e+18, "conduction_bottom_at": "Γ", "distance_to_the_next_conduction_band_eV": 0.48, "hole_mass_mₑ": 8.6, "hole_masses_by_direction_mₑ": {"along b": 4.1, "at 9° from a": 16, "at 9° from the normal to the ab plane": 23}, "hole_density_of_states_mass_mₑ": 9.4, "effective_density_of_valence_states_at_300_K_per_cm3": 7.2e+20, "valence_top_at": "zone-boundary point k = (1, 0, 0)", "distance_to_the_next_valence_band_eV": 0.0}, "ground_state": {"method": "r²SCAN", "program": "dft", "energy_above_hull_meV_per_atom": 12, "magnetic_order": "none"}, "run_times": {"this_property": ["r²SCAN single point with band energies, 5 runs (16 atoms, 30 k-points): from 7 s (bands at 50 k-points) to 23 s (bands at 320 k-points) on 16 vCPUs, summing to 68 s.", "BoltzTraP2, band interpolation and Boltzmann transport (16 atoms, 18 bands, 533 irreducible k-points): 8 s on 4 vCPUs (Intel Xeon).", "Together these used 19 vCPU-minutes."]}}